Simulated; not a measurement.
{"formula": "MoGaAl", "space_group": "P1", "property": "relaxed structure and formation energy", "method": {"name": "r²SCAN", "program": "dft", "known_error": "On alloys and other crystals with few anions or none in our tests, it missed measured formation enthalpies by 0.05 eV per atom and volumes by 1.5% on average. Its competing phases and elements may have used any of our builds. Put on one zero, their energies agreed within 0.13 meV per atom in nine of ten, but about one magnetic run in fifty ended in another state."}, "notes": ["A learned potential took the relaxation's first steps, and DFT finished it. No distortion of lower symmetry was looked for, except any that an order of spins or orbitals brings, so the crystal may be unstable against one.", "The hull is built from a list of measured and predicted phases of these elements, in the same method. Most of those were relaxed by a learned potential and then loosely by DFT, which in a few left the potential's cell as it was.", "In our tests the cohesive energies of 22 transition metals missed by 0.4 eV per atom on average, and a compound carries its elements' errors in proportion.", "The states at the Fermi level are averaged over about 0.1 eV.", "A label such as Mo1 counts that element's sites, in the structure's order.", "The formation energy is relative to bcc Mo, α-Ga and fcc Al.", "Our list of phases has no other structure of this formula, so none was compared."], "values": {"formation_energy_eV_per_atom": -0.18, "energy_above_hull_meV_per_atom": 91, "cohesive_energy_eV_per_atom": 4.2, "band_gap_eV": 0.0, "states_at_fermi_level_per_eV_per_atom": 0.27, "unenhanced_sommerfeld_coefficient_mJ_per_K2_per_mol_of_atoms": 0.63, "density_g_per_cm3": 7.05, "volume_Å3_per_atom": 15.13, "magnetic_order": "none", "dimensions_of_bonding": 3, "is_polar": true, "nearest_neighbours_Å": {"Ga–Al": 2.58, "Mo–Al": 2.63, "Mo–Ga": 2.64}, "neighbours": {"Mo1": "5 Ga at 2.64 to 2.83 Å, 5 Al at 2.66 to 2.85 Å and 1 Mo at 2.68 Å", "Mo2": "5 Al at 2.63 to 2.82 Å, 5 Ga at 2.65 to 2.85 Å and 1 Mo at 2.68 Å", "Ga1": "5 Al at 2.58 to 2.97 Å, 5 Mo at 2.65 to 2.83 Å and 2 Ga at 2.94 and 3.18 Å", "Ga2": "5 Al at 2.64 to 2.97 Å, 5 Mo at 2.64 to 2.85 Å and 2 Ga at 2.94 and 3.18 Å", "Al1": "5 Mo at 2.63 to 2.85 Å, 5 Ga at 2.64 to 2.97 Å and 2 Al at 2.92 and 3.19 Å", "Al2": "5 Ga at 2.58 to 2.97 Å, 5 Mo at 2.66 to 2.82 Å and 2 Al at 2.92 and 3.19 Å"}, "lowest_mixture_of_other_formulas": [{"formula": "MoGa2", "space_group": "Cmcm", "share_of_atoms": 0.5, "formation_energy_eV_per_atom": -0.184, "structure_is_from": "Alexandria"}, {"formula": "Mo3Al8", "space_group": "C2/m", "share_of_atoms": 0.436, "formation_energy_eV_per_atom": -0.372, "structure_is_from": "the Materials Project"}, {"formula": "Mo3Al", "space_group": "Pm-3n", "share_of_atoms": 0.064, "formation_energy_eV_per_atom": -0.257, "structure_is_from": "the Materials Project"}], "energy_above_that_mixture_meV_per_atom": 91}, "structure": {"cell": {"a": 4.773, "b": 4.885, "c": 4.977, "alpha": 107.53, "beta": 98.69, "gamma": 118.75}, "sites": [["Mo", "1a", 0, 0, 0], ["Mo", "1a", 0.2142, 0.7922, 0.561], ["Ga", "1a", 0.3413, 0.6755, 0.0378], ["Ga", "1a", 0.518, 0.4226, 0.5185], ["Al", "1a", 0.695, 0.3683, 0.0372], ["Al", "1a", 0.8701, 0.1181, 0.5225]], "relaxed_in": "r²SCAN", "before_relaxation": {"source": "a calculated one from the Alexandria database", "space_group": "P1", "cell": {"a": 4.81, "b": 4.915, "c": 5.013, "alpha": 107.03, "beta": 99.33, "gamma": 118.79}, "sites": [["Mo", "1a", 0, 0, 0], ["Mo", "1a", 0.2188, 0.7913, 0.5563], ["Ga", "1a", 0.3416, 0.6781, 0.0362], ["Ga", "1a", 0.5245, 0.4245, 0.5164], ["Al", "1a", 0.6941, 0.3655, 0.0345], ["Al", "1a", 0.8759, 0.1157, 0.5208]]}}, "notes_on_the_results": {"notes": ["No lower state came from starting with parallel spins.", "It has no gap, as the valence and conduction bands overlap, by at least 0.35 eV."]}, "run_times": {"relaxation_and_ground_state": ["The learned potential PET-MAD, first guess at the structure, which DFT may not use (6 atoms): 10 s on 4 vCPUs (Intel Xeon).", "r²SCAN single point, 2 runs (6 atoms): 20 s (5×5×5 k-mesh, spin-polarised) and 23 s (392 k-points, light settings) on 4 vCPUs (Intel Xeon).", "r²SCAN single point, 3 runs (6 atoms): from 7 s (392 k-points, spin-polarised, light settings) to 10 s (1,100 k-points) on 16 vCPUs (AMD EPYC), summing to 26 s.", "r²SCAN relaxation (6 atoms, 448 k-points, 8 steps): 13 s on 16 vCPUs (AMD EPYC).", "r²SCAN single point with band energies, 3 runs (6 atoms, 8×8×8 k-mesh): from 17 s (bands at 2,231 k-points) to 18 s (bands at 1,308 k-points) on 16 vCPUs (AMD EPYC), summing to 52 s.", "r²SCAN single point with band energies, 2 runs (6 atoms, 8×8×8 k-mesh): 16 s (bands at 15 k-points) and 17 s (bands at 45 k-points) on 4 vCPUs (AMD EPYC).", "Together these used 30 vCPU-minutes."]}}